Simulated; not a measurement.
{"formula": "HgZnS2", "space_group": "Pmn2_1", "property": "dielectric response", "method": {"name": "r²SCAN perturbation theory, at 0 K", "program": "dft", "known_error": "In our tests against measurements, in r²SCAN, electronic permittivities of main-group and closed-shell compounds were typically 4% too high (65 crystals), and static ones under 20 were 4% off (85, mostly measured at room temperature)."}, "notes": ["In our tests on crystals that have gaps under 1.5 eV and no Pb or Bi, the electronic permittivity was up to 40% off.", "The indices and the reflectance, at normal incidence, hold well below the gap and above the vibrations, and the polarisability is by Clausius and Mossotti's relation. A single permittivity is a mean over directions, and the single index and the reflectance follow from the mean electronic permittivity. The principal indices are listed lowest first, and the birefringence is their spread.", "Tensors have x along a and y in the plane of a and b, and a Born tensor is that of the atom at its site's listed position, with a row for each direction of the field. An element's sites are numbered in the structure's order.", "The listed frequencies are harmonic, at Γ and transverse, with each degenerate set given once. Stability away from Γ wasn't calculated.", "The static permittivity is for a cell that keeps its shape, so it leaves out any part from a piezoelectric strain.", "The values leave out spin–orbit coupling."], "caution": "Some of these results are doubtful; see the notes after them.", "structure": {"cell": {"a": 3.959, "b": 8.032, "c": 5.66}, "sites": [["Hg", "2a", 0, 0.1402, 0], ["Zn", "2a", 0, 0.6165, 0.0062], ["S", "2a", 0, 0.3956, 0.7342], ["S", "2a", 0, 0.8606, 0.7869]], "relaxed_in": "r²SCAN", "starting_structure": "a calculated one from the Alexandria database"}, "values": {"static_permittivity": 13.9, "electronic_permittivity": 7.09, "ionic_permittivity": 6.84, "refractive_index": 2.66, "principal_refractive_indices": [2.635, 2.642, 2.713], "birefringence": 0.078, "reflectance_below_the_gap": 0.206, "electronic_polarisability_Å3_per_formula_unit": 14.4, "static_permittivity_tensor": [[14.9, 0, 0], [0, 13.3, 0], [0, 0, 13.5]], "electronic_permittivity_tensor": [[6.94, 0, 0], [0, 7.36, 0], [0, 0, 6.98]], "born_charges_e": [{"site": "Hg", "mean": 2.6, "tensor": [[2.62, 0, 0], [0, 2.61, -0.17], [0, 0.23, 2.57]]}, {"site": "Zn", "mean": 2.14, "tensor": [[2.07, 0, 0], [0, 2.23, 0.15], [0, -0.3, 2.13]]}, {"site": "S1", "mean": -2.32, "tensor": [[-2.23, 0, 0], [0, -2.36, -0.02], [0, -0.07, -2.35]]}, {"site": "S2", "mean": -2.42, "tensor": [[-2.45, 0, 0], [0, -2.48, 0.07], [0, 0.03, -2.34]]}], "infrared_active_frequencies_cm-1": [34, 43, 57, 76, 112, 140, 175, 192, 221, 230, 260, 261, 277, 300, 300, 316, 319], "permittivity_that_each_adds": [0.31, 0.8, 0.16, 0.32, 0.33, 0.01, 0.0, 1.53, 1.46, 1.41, 0.01, 0.33, 0.07, 0.02, 0.03, 0.0, 0.04], "other_optical_frequencies_cm-1": [23, 79, 227, 282], "highest_polar_longitudinal_frequency_cm-1": 326}, "ground_state": {"method": "r²SCAN", "program": "dft", "energy_above_hull_meV_per_atom": 31, "magnetic_order": "none"}, "notes_on_the_results": {"notes": ["The k-mesh may be coarse for the vibrations. It wasn't refined further, since a small error in their forces would change the static permittivity by under 4%.", "The least direct gap is only 0.87 eV in r²SCAN, whose gaps are usually too narrow, so the electronic permittivity and the figures that grow with it may be too large. In our tests r²SCAN's ε∞ was 7% above measurement in GaAs, but 29% in Cu₂O, whose band edge has d states.", "Of the 6.84 that the ions add to the mean permittivity, 1.53 comes from the vibration at 192 cm⁻¹ (kinetic energy 86% S), 1.46 from that at 221 cm⁻¹ (76% S and 20% Zn) and 1.41 from that at 230 cm⁻¹ (73% S and 24% Zn). The lowest vibration that adds 0.1 or more is at 34 cm⁻¹ (84% Hg), and adds 0.31. The polar vibrations' mean frequency, weighted by what each adds and taken over inverse squares, is 86 cm⁻¹.", "The lowest optical vibration's kinetic energy is 94% Hg, and the highest one's 88% S and 12% Zn.", "The remaining notes are on the crystal's structure and ground state.", "Without spin–orbit coupling, a narrow gap in r²SCAN of a compound of Sb, Te, Hg or Tl can be too wide as well as too narrow."]}, "run_times": {"this_property": ["r²SCAN DFPT Γ-point phonons, permittivity and Born charges with their ground state (8 atoms, 120 k-points, 350-point k-mesh for the density and further k-points of its own for the field's response): 67 s on 16 vCPUs (AMD EPYC)."]}}